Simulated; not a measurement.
{"formula": "TbPO4", "space_group": "I4_1/amd", "property": "how the gap and the moments change with volume and pressure", "method": {"name": "a calculation under pressure, starting from the crystal as relaxed in optB88-vdW", "program": "VASP 6.6.1", "run_in": "optB88-vdW", "as_run": ["VASP calculated the response to pressure, in optB88-vdW."], "in_general": "The crystal is held at 2% less and more volume, or 1% if its gap is narrow, with its shape and atoms relaxed, in the ground state's own method and magnetic order. The gap is that method's own, and not a hybrid's. No slope counts where the two sides differ widely, as when another band edge or spin state takes over. Our DFT code or VASP gives each cell's forces, stress, moments and levels. Our DFT code relaxes the atoms, and our own scripts do so for VASP, whose stress they correct for its cutoff. They also choose the cells and take differences.", "caveats": ["Our PAW files hold the 4f electrons of Tb in the core, as those of a trivalent ion, so its 4f moments and levels are left out unless a method treats that shell by name."]}, "structure": {"origin_choice": 2, "cell": {"a": 6.943, "c": 6.089}, "sites": [["Tb", "4a", 0, 0.75, 0.125], ["P", "4b", 0, 0.25, 0.375], ["O", "16h", 0, 0.0751, 0.2159]], "relaxed_in": "optB88-vdW", "starting_structure": "a measured one from the Crystallography Open Database"}, "values": {"gap's_slope_with_the_logarithm_of_the_volume_in_eV": -7.66, "gap's_slope_with_pressure_in_meV_per_GPa": 52.9, "least_direct_gap's_slope_with_the_logarithm_of_the_volume_in_eV": -7.66, "growth_of_the_moments_for_1%_more_volume_in_%": null, "bulk_modulus_under_hydrostatic_pressure_in_GPa": 145}, "notes_on_the_results": {"notes": ["VASP calculated the response to pressure, in optB88-vdW.", "Under pressure: with 2% less and more volume (steps of 0.02 in ln V), and the shape and atoms relaxed, the pressure changes by +3.08 and −2.72 GPa, which is a bulk modulus of 145 GPa. Each 1% of volume changes a by 0.41% and c by 0.18%.", "The optB88-vdW gap changes by +154 meV when squeezed and by −152 meV when stretched, so dE/d ln V is −7.66 eV and dE/dP is 52.9 meV per GPa.", "The gap stays direct, so the least direct gap has the same slope."]}, "run_times": {"this_calculation": ["The learned potential PET-OMat, finite-difference Hessian to precondition DFT's relaxation, 5 runs (12 atoms): 8 to 10 s each on 4 vCPUs (Intel Xeon), summing to 47 s.", "VASP, optB88-vdW relaxation in a fixed cell, 5 runs (12 atoms, 256 k-points): from 71 s (1 step) to 2.9 min (2 steps) on 16 vCPUs, summing to 9.6 min.", "VASP, optB88-vdW single point with band energies, 3 runs (12 atoms, 4×4×4 k-mesh, bands at 38 k-points): 48 to 52 s each on 16 vCPUs, summing to 2.5 min.", "Together these used 3.3 vCPU-hours."]}}